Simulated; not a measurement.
{"series": "ZrO2 with n Ge on cation sites, in a cell of 32 formula units, with the dopants filling adjacent cation planes in turn, normal to the polar phase's c axis, stress-free", "what_changes": "the number n", "about": "These values are gathered from the members' own records, and the series may have further members that aren't given here. A pair of members is compared in the methods that have both. The methods disagree on it if two put it in opposite orders, each by more than any stated margin, and it's otherwise too close to tell if one is within that margin. Signs are counted likewise. A percentage is null where the mean size is within the margin. Agreement between methods doesn't show that they're right.", "quantities": [{"quantity": "the monoclinic (P2₁/c) phase's energy over the polar phase's, in meV per formula unit", "methods_and_checks": ["DFT, from structures that the learned potential PET-MAD proposed. Each semilocal functional has its own relaxations, and any other method is a single point on those of r²SCAN+rVV10. The nearest checks against measurements follow, for r²SCAN+rVV10. The tetragonal phase's energy over the monoclinic's at 0 K, against the heats of that change in hot HfO2 and ZrO2: 28% too high on 2 values (mark 30%); the change is 98% off. This missed our marks. Whether the dopants with which one lab found a high remanent polarisation (Y, La, Sr, Ba, Nd, Sm and Er) favour polar over monoclinic HfO2, at 6.25%, more than those with a low one (Al, Ga, In, Mg, Co and Ni): 42 of 42 pairs go the right way. This met our marks. The order within either group wasn't tested. Which way HfO2's phases move with more Y, Sr, Ba, Mg or Ce, against experiment: 5 of 6 go the right way. This met our marks. The wrong one is Mg's."], "members": [{"member": "n = 0 (Zr32O64)", "r²SCAN+rVV10": -34.2, "r²SCAN": -50.4, "PBEsol": -52.7, "LDA": -39.5, "HSE06": -62.7, "RPA@r²SCAN": -39.3}, {"member": "n = 2 (Zr30Ge2O64)", "r²SCAN+rVV10": -29.0, "r²SCAN": -42.7, "PBEsol": -47.0, "LDA": -36.2, "HSE06": -55.3}, {"member": "n = 4 (Zr28Ge4O64)", "note": "No value, as the polar phase relaxed to a structure nearer to the tetragonal phase."}], "agreement": {"margin": 2.0, "all methods": {"on_each_member's_sign": {"agree": 2, "disagree": 0}, "on_each_pair's_order": {"agree": 1, "disagree": 0}}, "r²SCAN against r²SCAN+rVV10": {"on_each_member's_sign": {"agree": 2, "disagree": 0}, "on_each_pair's_order": {"agree": 1, "disagree": 0}, "mean_difference": -14.9, "mean_absolute_difference_as_percent_of_the_mean_size": 47.3, "mean_absolute_difference_in_changes_between_members_as_percent_of_their_mean_size": 48.1}, "PBEsol against r²SCAN+rVV10": {"on_each_member's_sign": {"agree": 2, "disagree": 0}, "on_each_pair's_order": {"agree": 1, "disagree": 0}, "mean_difference": -18.2, "mean_absolute_difference_as_percent_of_the_mean_size": 57.8, "mean_absolute_difference_in_changes_between_members_as_percent_of_their_mean_size": 9.6}, "LDA against r²SCAN+rVV10": {"on_each_member's_sign": {"agree": 2, "disagree": 0}, "on_each_pair's_order": {"agree": 1, "disagree": 0}, "mean_difference": -6.25, "mean_absolute_difference_as_percent_of_the_mean_size": 19.8, "mean_absolute_difference_in_changes_between_members_as_percent_of_their_mean_size": 36.5}, "HSE06 against r²SCAN+rVV10": {"on_each_member's_sign": {"agree": 2, "disagree": 0}, "on_each_pair's_order": {"agree": 1, "disagree": 0}, "mean_difference": -27.4, "mean_absolute_difference_as_percent_of_the_mean_size": 86.7, "mean_absolute_difference_in_changes_between_members_as_percent_of_their_mean_size": 42.3}}}, {"quantity": "the tetragonal (P4₂/nmc) phase's energy over the polar phase's, in meV per formula unit", "methods_and_checks": ["DFT, from structures that the learned potential PET-MAD proposed. Each semilocal functional has its own relaxations, and any other method is a single point on those of r²SCAN+rVV10. The nearest checks against measurements follow, for r²SCAN+rVV10. The tetragonal phase's energy over the monoclinic's at 0 K, against the heats of that change in hot HfO2 and ZrO2: 28% too high on 2 values (mark 30%); the change is 98% off. This missed our marks. Whether the dopants with which one lab found a high remanent polarisation (Y, La, Sr, Ba, Nd, Sm and Er) favour polar over monoclinic HfO2, at 6.25%, more than those with a low one (Al, Ga, In, Mg, Co and Ni): 42 of 42 pairs go the right way. This met our marks. The order within either group wasn't tested. Which way HfO2's phases move with more Y, Sr, Ba, Mg or Ce, against experiment: 5 of 6 go the right way. This met our marks. The wrong one is Mg's."], "members": [{"member": "n = 0 (Zr32O64)", "r²SCAN+rVV10": 26.8, "r²SCAN": 30.4, "PBEsol": 26.0, "LDA": 10.1, "HSE06": 31.7, "RPA@r²SCAN": 24.3}, {"member": "n = 2 (Zr30Ge2O64)", "r²SCAN+rVV10": -27.9, "r²SCAN": -21.5, "PBEsol": -22.7, "LDA": -42.1, "HSE06": -19.3}, {"member": "n = 4 (Zr28Ge4O64)", "note": "No value, as the polar phase relaxed to a structure nearer to the tetragonal phase."}], "agreement": {"margin": 2.0, "all methods": {"on_each_member's_sign": {"agree": 2, "disagree": 0}, "on_each_pair's_order": {"agree": 1, "disagree": 0}}, "r²SCAN against r²SCAN+rVV10": {"on_each_member's_sign": {"agree": 2, "disagree": 0}, "on_each_pair's_order": {"agree": 1, "disagree": 0}, "mean_difference": 5.0, "mean_absolute_difference_as_percent_of_the_mean_size": 18.3, "mean_absolute_difference_in_changes_between_members_as_percent_of_their_mean_size": 5.1}, "PBEsol against r²SCAN+rVV10": {"on_each_member's_sign": {"agree": 2, "disagree": 0}, "on_each_pair's_order": {"agree": 1, "disagree": 0}, "mean_difference": 2.2, "mean_absolute_difference_as_percent_of_the_mean_size": 11.0, "mean_absolute_difference_in_changes_between_members_as_percent_of_their_mean_size": 11.0}, "LDA against r²SCAN+rVV10": {"on_each_member's_sign": {"agree": 2, "disagree": 0}, "on_each_pair's_order": {"agree": 1, "disagree": 0}, "mean_difference": -15.5, "mean_absolute_difference_as_percent_of_the_mean_size": 56.5, "mean_absolute_difference_in_changes_between_members_as_percent_of_their_mean_size": 4.6}, "HSE06 against r²SCAN+rVV10": {"on_each_member's_sign": {"agree": 2, "disagree": 0}, "on_each_pair's_order": {"agree": 1, "disagree": 0}, "mean_difference": 6.75, "mean_absolute_difference_as_percent_of_the_mean_size": 24.7, "mean_absolute_difference_in_changes_between_members_as_percent_of_their_mean_size": 6.8}}}, {"quantity": "the polar phase's gap, in eV", "methods_and_checks": ["DFT, from structures that the learned potential PET-MAD proposed. Each semilocal functional has its own relaxations, and any other method is a single point on those of r²SCAN+rVV10. The gap counts a defect's level. The nearest checks against measurements follow. The HSE06 gap, against a film of Hf0.5Zr0.5O2: 6% too high on 1 value (mark 10%). This met our marks."], "members": [{"member": "n = 0 (Zr32O64)", "r²SCAN+rVV10": 4.4, "r²SCAN": 4.4, "PBEsol": 3.87, "LDA": 3.9, "HSE06": 5.52, "G₀W₀@r²SCAN": 5.76}, {"member": "n = 2 (Zr30Ge2O64)", "r²SCAN+rVV10": 4.29, "r²SCAN": 4.32, "PBEsol": 3.72, "LDA": 3.73, "HSE06": 5.43}, {"member": "n = 4 (Zr28Ge4O64)", "note": "No value, as the polar phase relaxed to a structure nearer to the tetragonal phase."}], "agreement": {"margin": 0.03, "all methods": {"on_each_member's_sign": {"agree": 2, "disagree": 0}, "on_each_pair's_order": {"agree": 1, "disagree": 0}}, "r²SCAN against r²SCAN+rVV10": {"on_each_member's_sign": {"agree": 2, "disagree": 0}, "on_each_pair's_order": {"agree": 1, "disagree": 0}, "mean_difference": 0.015, "mean_absolute_difference_as_percent_of_the_mean_size": 0.3, "mean_absolute_difference_in_changes_between_members_as_percent_of_their_mean_size": 27.3}, "PBEsol against r²SCAN+rVV10": {"on_each_member's_sign": {"agree": 2, "disagree": 0}, "on_each_pair's_order": {"agree": 1, "disagree": 0}, "mean_difference": -0.55, "mean_absolute_difference_as_percent_of_the_mean_size": 12.7, "mean_absolute_difference_in_changes_between_members_as_percent_of_their_mean_size": 36.4}, "LDA against r²SCAN+rVV10": {"on_each_member's_sign": {"agree": 2, "disagree": 0}, "on_each_pair's_order": {"agree": 1, "disagree": 0}, "mean_difference": -0.53, "mean_absolute_difference_as_percent_of_the_mean_size": 12.2, "mean_absolute_difference_in_changes_between_members_as_percent_of_their_mean_size": 54.5}, "HSE06 against r²SCAN+rVV10": {"on_each_member's_sign": {"agree": 2, "disagree": 0}, "on_each_pair's_order": {"agree": 1, "disagree": 0}, "mean_difference": 1.13, "mean_absolute_difference_as_percent_of_the_mean_size": 26.0, "mean_absolute_difference_in_changes_between_members_as_percent_of_their_mean_size": 18.2}}}, {"quantity": "the barrier to uniform reversal by the tetragonal structure, in meV per formula unit", "methods_and_checks": ["DFT, from structures that the learned potential PET-MAD proposed. Each semilocal functional has its own relaxations, and any other method is a single point on those of r²SCAN+rVV10. A barrier is its top over the starting state, so it leaves out the larger climb from any lower structure on the way. Barriers have no measured values. The nearest checks against measurements follow, for r²SCAN+rVV10. The steepest slope of a uniform reversal's energy against its polarisation, on the route where it's least, against the coercive fields along c of (111) HfO2 films with Ce, Y or Zr: 7.7 times as large on 5 values (mark 50%). This missed our marks. Films switch by nuclei and moving walls."], "members": [{"member": "n = 0 (Zr32O64)", "r²SCAN+rVV10": 42.2, "r²SCAN": 40.8, "PBEsol": 41.5, "LDA": 39.0, "HSE06": 41.1, "RPA@r²SCAN": 45.6}, {"member": "n = 2 (Zr30Ge2O64)", "note": "Its own record lists a doubt. In r²SCAN+rVV10 the band by the tetragonal structure passes through a structure 28 meV per formula unit below both polar states. The barrier that is given counts from the start, and the climb out of that structure is larger.", "r²SCAN+rVV10": 4.5, "r²SCAN": 3.8, "PBEsol": 8.1, "LDA": 7.0, "HSE06": 4.4}, {"member": "n = 4 (Zr28Ge4O64)", "note": "No value, as the polar phase relaxed to a structure nearer to the tetragonal phase."}], "agreement": {"margin": 2.0, "all methods": {"on_each_member's_sign": {"agree": 2, "disagree": 0}, "on_each_pair's_order": {"agree": 1, "disagree": 0}}, "r²SCAN against r²SCAN+rVV10": {"on_each_member's_sign": {"agree": 2, "disagree": 0}, "on_each_pair's_order": {"agree": 1, "disagree": 0}, "mean_difference": -1.05, "mean_absolute_difference_as_percent_of_the_mean_size": 4.5, "mean_absolute_difference_in_changes_between_members_as_percent_of_their_mean_size": 1.9}, "PBEsol against r²SCAN+rVV10": {"on_each_member's_sign": {"agree": 2, "disagree": 0}, "on_each_pair's_order": {"agree": 1, "disagree": 0}, "mean_difference": 1.45, "mean_absolute_difference_as_percent_of_the_mean_size": 9.2, "mean_absolute_difference_in_changes_between_members_as_percent_of_their_mean_size": 11.4}, "LDA against r²SCAN+rVV10": {"on_each_member's_sign": {"agree": 2, "disagree": 0}, "on_each_pair's_order": {"agree": 1, "disagree": 0}, "mean_difference": -0.35, "mean_absolute_difference_as_percent_of_the_mean_size": 12.2, "mean_absolute_difference_in_changes_between_members_as_percent_of_their_mean_size": 15.1}, "HSE06 against r²SCAN+rVV10": {"on_each_member's_sign": {"agree": 2, "disagree": 0}, "on_each_pair's_order": {"agree": 1, "disagree": 0}, "mean_difference": -0.6, "mean_absolute_difference_as_percent_of_the_mean_size": 2.6, "mean_absolute_difference_in_changes_between_members_as_percent_of_their_mean_size": 2.7}}}, {"quantity": "the barrier to uniform reversal across the cation planes, in meV per formula unit", "methods_and_checks": ["DFT, from structures that the learned potential PET-MAD proposed. Each semilocal functional has its own relaxations, and any other method is a single point on those of r²SCAN+rVV10. A barrier is its top over the starting state, so it leaves out the larger climb from any lower structure on the way. Barriers have no measured values. The nearest checks against measurements follow, for r²SCAN+rVV10. The steepest slope of a uniform reversal's energy against its polarisation, on the route where it's least, against the coercive fields along c of (111) HfO2 films with Ce, Y or Zr: 7.7 times as large on 5 values (mark 50%). This missed our marks. Films switch by nuclei and moving walls."], "members": [{"member": "n = 0 (Zr32O64)", "r²SCAN+rVV10": 129.1, "r²SCAN": 142.4, "PBEsol": 134.8, "LDA": 130.7, "HSE06": 163.8, "RPA@r²SCAN": 144.0}, {"member": "n = 2 (Zr30Ge2O64)", "r²SCAN+rVV10": 147.0, "r²SCAN": 163.9, "PBEsol": 146.7, "LDA": 138.4, "HSE06": 189.1}, {"member": "n = 4 (Zr28Ge4O64)", "note": "No value, as the polar phase relaxed to a structure nearer to the tetragonal phase."}], "agreement": {"margin": 2.0, "all methods": {"on_each_member's_sign": {"agree": 2, "disagree": 0}, "on_each_pair's_order": {"agree": 1, "disagree": 0}}, "r²SCAN against r²SCAN+rVV10": {"on_each_member's_sign": {"agree": 2, "disagree": 0}, "on_each_pair's_order": {"agree": 1, "disagree": 0}, "mean_difference": 15.1, "mean_absolute_difference_as_percent_of_the_mean_size": 10.9, "mean_absolute_difference_in_changes_between_members_as_percent_of_their_mean_size": 20.1}, "PBEsol against r²SCAN+rVV10": {"on_each_member's_sign": {"agree": 2, "disagree": 0}, "on_each_pair's_order": {"agree": 1, "disagree": 0}, "mean_difference": 2.7, "mean_absolute_difference_as_percent_of_the_mean_size": 2.2, "mean_absolute_difference_in_changes_between_members_as_percent_of_their_mean_size": 33.5}, "LDA against r²SCAN+rVV10": {"on_each_member's_sign": {"agree": 2, "disagree": 0}, "on_each_pair's_order": {"agree": 1, "disagree": 0}, "mean_difference": -3.5, "mean_absolute_difference_as_percent_of_the_mean_size": 3.7, "mean_absolute_difference_in_changes_between_members_as_percent_of_their_mean_size": 57.0}, "HSE06 against r²SCAN+rVV10": {"on_each_member's_sign": {"agree": 2, "disagree": 0}, "on_each_pair's_order": {"agree": 1, "disagree": 0}, "mean_difference": 38.4, "mean_absolute_difference_as_percent_of_the_mean_size": 27.8, "mean_absolute_difference_in_changes_between_members_as_percent_of_their_mean_size": 41.3}}}, {"quantity": "the barrier on the lowest free path found, in meV per formula unit", "methods_and_checks": ["DFT, from structures that the learned potential PET-MAD proposed. Each semilocal functional has its own relaxations, and any other method is a single point on those of r²SCAN+rVV10. A barrier is its top over the starting state, so it leaves out the larger climb from any lower structure on the way. On a free path the rows of atoms needn't reverse in step, so its barrier depends on the cell's size. The main method is r²SCAN+rVV10. The other methods have only the saddle that is highest in the main one. Barriers have no measured values. The nearest checks against measurements follow, for r²SCAN+rVV10. The steepest slope of a uniform reversal's energy against its polarisation, on the route where it's least, against the coercive fields along c of (111) HfO2 films with Ce, Y or Zr: 7.7 times as large on 5 values (mark 50%). This missed our marks. Films switch by nuclei and moving walls."], "members": [{"member": "n = 0 (Zr32O64)", "note": "Its rows are in step at its top.", "r²SCAN+rVV10": 42.2, "r²SCAN": 40.8, "PBEsol": 41.6, "LDA": 38.3, "HSE06": 40.9}, {"member": "n = 2 (Zr30Ge2O64)", "r²SCAN+rVV10": 2.3, "r²SCAN": 1.6, "PBEsol": 4.6, "LDA": 4.0, "HSE06": 1.5}, {"member": "n = 4 (Zr28Ge4O64)", "note": "No value, as the polar phase relaxed to a structure nearer to the tetragonal phase."}], "agreement": {"margin": 2.0, "all methods": {"on_each_member's_sign": {"agree": 1, "disagree": 0, "too_close_to_tell": 1}, "on_each_pair's_order": {"agree": 1, "disagree": 0}}, "r²SCAN against r²SCAN+rVV10": {"on_each_member's_sign": {"agree": 1, "disagree": 0, "too_close_to_tell": 1}, "on_each_pair's_order": {"agree": 1, "disagree": 0}, "mean_difference": -1.05, "mean_absolute_difference_as_percent_of_the_mean_size": 4.7, "mean_absolute_difference_in_changes_between_members_as_percent_of_their_mean_size": 1.8}, "PBEsol against r²SCAN+rVV10": {"on_each_member's_sign": {"agree": 2, "disagree": 0}, "on_each_pair's_order": {"agree": 1, "disagree": 0}, "mean_difference": 0.85, "mean_absolute_difference_as_percent_of_the_mean_size": 6.5, "mean_absolute_difference_in_changes_between_members_as_percent_of_their_mean_size": 7.3}, "LDA against r²SCAN+rVV10": {"on_each_member's_sign": {"agree": 2, "disagree": 0}, "on_each_pair's_order": {"agree": 1, "disagree": 0}, "mean_difference": -1.1, "mean_absolute_difference_as_percent_of_the_mean_size": 12.6, "mean_absolute_difference_in_changes_between_members_as_percent_of_their_mean_size": 14.0}, "HSE06 against r²SCAN+rVV10": {"on_each_member's_sign": {"agree": 1, "disagree": 0, "too_close_to_tell": 1}, "on_each_pair's_order": {"agree": 1, "disagree": 0}, "mean_difference": -1.05, "mean_absolute_difference_as_percent_of_the_mean_size": 4.7, "mean_absolute_difference_in_changes_between_members_as_percent_of_their_mean_size": 1.3}}}, {"quantity": "the polarisation that reverses by the tetragonal structure, in μC/cm²", "methods_and_checks": ["DFT, from structures that the learned potential PET-MAD proposed. Each semilocal functional has its own relaxations, and any other method is a single point on those of r²SCAN+rVV10. The nearest checks against measurements follow, for r²SCAN+rVV10. The polarisation by the tetragonal route, against spontaneous ones inferred from Y-doped HfO2 films: 12% off on 3 values (mark 20%). This met our marks. That polarisation, against √3 times the remanent one of (111) HfO2 films with Ce, Y or Zr: 2.1 times as large on 5 values (mark 20%); the changes are 46% off; 2 of 2 go the right way. This missed our marks. A remanent value counts only the part of a film that is polar and switches."], "members": [{"member": "n = 0 (Zr32O64)", "r²SCAN+rVV10": 53.7, "r²SCAN": 51.7, "PBEsol": 54.5, "LDA": 56.4}, {"member": "n = 2 (Zr30Ge2O64)", "r²SCAN+rVV10": 41.7, "r²SCAN": 38.9, "PBEsol": 44.7, "LDA": 47.2}, {"member": "n = 4 (Zr28Ge4O64)", "note": "No value, as the polar phase relaxed to a structure nearer to the tetragonal phase."}], "agreement": {"margin": 0.3, "all methods": {"on_each_member's_sign": {"agree": 2, "disagree": 0}, "on_each_pair's_order": {"agree": 1, "disagree": 0}}, "r²SCAN against r²SCAN+rVV10": {"on_each_member's_sign": {"agree": 2, "disagree": 0}, "on_each_pair's_order": {"agree": 1, "disagree": 0}, "mean_difference": -2.4, "mean_absolute_difference_as_percent_of_the_mean_size": 5.0, "mean_absolute_difference_in_changes_between_members_as_percent_of_their_mean_size": 6.7}, "PBEsol against r²SCAN+rVV10": {"on_each_member's_sign": {"agree": 2, "disagree": 0}, "on_each_pair's_order": {"agree": 1, "disagree": 0}, "mean_difference": 1.9, "mean_absolute_difference_as_percent_of_the_mean_size": 4.0, "mean_absolute_difference_in_changes_between_members_as_percent_of_their_mean_size": 18.3}, "LDA against r²SCAN+rVV10": {"on_each_member's_sign": {"agree": 2, "disagree": 0}, "on_each_pair's_order": {"agree": 1, "disagree": 0}, "mean_difference": 4.1, "mean_absolute_difference_as_percent_of_the_mean_size": 8.6, "mean_absolute_difference_in_changes_between_members_as_percent_of_their_mean_size": 23.3}}}, {"quantity": "the polarisation that reverses across the cation planes, in μC/cm²", "methods_and_checks": ["DFT, from structures that the learned potential PET-MAD proposed. Each semilocal functional has its own relaxations, and any other method is a single point on those of r²SCAN+rVV10. The nearest checks against measurements follow, for r²SCAN+rVV10. The polarisation by the tetragonal route, against spontaneous ones inferred from Y-doped HfO2 films: 12% off on 3 values (mark 20%). This met our marks. That polarisation, against √3 times the remanent one of (111) HfO2 films with Ce, Y or Zr: 2.1 times as large on 5 values (mark 20%); the changes are 46% off; 2 of 2 go the right way. This missed our marks. A remanent value counts only the part of a film that is polar and switches."], "members": [{"member": "n = 0 (Zr32O64)", "r²SCAN+rVV10": 66.5, "r²SCAN": 67.8, "PBEsol": 66.2, "LDA": 66.1}, {"member": "n = 2 (Zr30Ge2O64)", "r²SCAN+rVV10": 78.1, "r²SCAN": 80.1, "PBEsol": 75.9, "LDA": 75.3}, {"member": "n = 4 (Zr28Ge4O64)", "note": "No value, as the polar phase relaxed to a structure nearer to the tetragonal phase."}], "agreement": {"margin": 0.3, "all methods": {"on_each_member's_sign": {"agree": 2, "disagree": 0}, "on_each_pair's_order": {"agree": 1, "disagree": 0}}, "r²SCAN against r²SCAN+rVV10": {"on_each_member's_sign": {"agree": 2, "disagree": 0}, "on_each_pair's_order": {"agree": 1, "disagree": 0}, "mean_difference": 1.65, "mean_absolute_difference_as_percent_of_the_mean_size": 2.3, "mean_absolute_difference_in_changes_between_members_as_percent_of_their_mean_size": 6.0}, "PBEsol against r²SCAN+rVV10": {"on_each_member's_sign": {"agree": 2, "disagree": 0}, "on_each_pair's_order": {"agree": 1, "disagree": 0}, "mean_difference": -1.25, "mean_absolute_difference_as_percent_of_the_mean_size": 1.7, "mean_absolute_difference_in_changes_between_members_as_percent_of_their_mean_size": 16.4}, "LDA against r²SCAN+rVV10": {"on_each_member's_sign": {"agree": 2, "disagree": 0}, "on_each_pair's_order": {"agree": 1, "disagree": 0}, "mean_difference": -1.6, "mean_absolute_difference_as_percent_of_the_mean_size": 2.2, "mean_absolute_difference_in_changes_between_members_as_percent_of_their_mean_size": 20.7}}}]}